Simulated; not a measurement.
{"formula": "MnMo2Se4S2", "space_group": "Cc", "property": "orbital make-up of the electronic states", "method": {"name": "r²SCAN+rVV10, with Löwdin's projections of the states", "program": "our DFT code", "known_error": "In our tests on 61 crystals, our DFT code and VASP agreed within 0.05 eV on a centre and 1 point on a share nine times in ten, but another choice of orbitals often changes a share by 10 to 60% of itself, and typically moves a centre by 0.1 eV, or by 0.3 for an early metal's d and 0.7 for a metal's p."}, "notes": ["Our DFT code projects the states on free atoms' orbitals, made orthogonal by Löwdin's method, and our own script averages over energy, so counts and shares are approximate.", "A shell's centre is the mean energy of the middle 80% of its filled states, over all its element's atoms, and its marks are the means around their 10% and 90% points. Its count includes its share of the bonds, so a formally empty shell has one too.", "Energies are from the valence-band top, and states are counted down to −12 eV, or −17 for Mo 4d, Se 4p and S 3p. A shell may have gaps between its marks, so its centre is a mean and needn't be a level. Weight in a distant band can pull a mark far out, and the centre too.", "The shares of the highest filled and the lowest empty state are means over any states that are degenerate with them. Those within 0.3 eV can differ, since a flatter band nearby can outweigh that state.", "The rest of the states lies in shells that aren't named, such as most elements' outer s, or in no orbital, as between the atoms. Most metals' empty p shells aren't projected on, so their neighbours' counts and shares take in part of that weight.", "These states are calculated without spin–orbit coupling, which would split Se 4p.", "The remaining notes are on the crystal's structure and ground state.", "Without a U, the gap in r²SCAN+rVV10 of a compound with moments on an open d shell can be several times too narrow.", "r²SCAN+rVV10 can choose the wrong magnetic order, or give one to a crystal that really has none."], "caution": "The crystal's structure or ground state is in some doubt; see the notes after the results.", "values": {"filled_shells": {"Mn 3d": {"electrons_per_atom": 5.4, "centre_eV": -3.47, "lower_mark_eV": -5.4, "upper_mark_eV": -1.5}, "Mo 4d": {"electrons_per_atom": 5.2, "centre_eV": -2.97, "lower_mark_eV": -7.5, "upper_mark_eV": -0.8}, "Se 4p": {"electrons_per_atom": 4.2, "centre_eV": -3.5, "lower_mark_eV": -5.7, "upper_mark_eV": -1.4}, "S 3p": {"electrons_per_atom": 4.5, "centre_eV": -3.84, "lower_mark_eV": -6.1, "upper_mark_eV": -1.4}}, "shares_within_0.3_eV_of_the_valence_band_top_percent": {"Mo 4d": 51, "Se 4p": 27, "S 3p": 16, "Mn 3d": 1, "the rest": 6}, "shares_within_0.3_eV_of_the_conduction_band_bottom_percent": {"S 3p": 56, "Mn 3d": 31, "Mo 4d": 5, "Se 4p": 3, "the rest": 5}, "shares_of_the_highest_filled_state_percent": {"Mo 4d": 54, "Se 4p": 27, "S 3p": 14, "the rest": 6}, "shares_of_the_lowest_empty_state_percent": {"S 3p": 53, "Mn 3d": 32, "Mo 4d": 7, "Se 4p": 3, "the rest": 6}}, "structure": {"cell": {"a": 37.712, "b": 3.29, "c": 5.715, "beta": 92.87}, "sites": [["Mn", "4a", 0, 0.2396, 0], ["Mo", "4a", 0.1623, 0.2501, 0.3881], ["Mo", "4a", 0.3363, 0.2499, 0.7791], ["Se", "4a", 0.1182, 0.2499, 0.7066], ["Se", "4a", 0.2064, 0.2499, 0.7358], ["Se", "4a", 0.2922, 0.25, 0.4314], ["Se", "4a", 0.3804, 0.2501, 0.4606], ["S", "4a", 0.0366, 0.2559, 0.3462], ["S", "4a", 0.4633, 0.2438, 0.822]], "relaxed_in": "r²SCAN+rVV10", "starting_structure": "a calculated one from the Alexandria database"}, "ground_state": {"method": "r²SCAN+rVV10", "program": "our DFT code", "energy_above_hull_meV_per_atom": 96, "magnetic_order": "antiferromagnetic", "kind_of_order_is_decided_in_this_method": false}, "notes_on_the_results": {"notes": ["The remaining notes are on the crystal's structure and ground state.", "The crystal's relaxation began in space group P3m1 with 9 atoms in the primitive cell, and didn't keep that symmetry.", "The magnetic order is undecided, since the states that were compared may fill their orbitals differently."]}, "run_times": {"this_property": ["Our DFT code, r²SCAN+rVV10 single point with density of states (36 atoms, 75 k-points, 270-point k-mesh for the density of states, spin-polarised): 15 min on 16 vCPUs (AMD EPYC)."]}}